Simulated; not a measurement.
{"formula": "RuO2", "space_group": "P4_2/mnm", "property": "dilute substitutional solute", "of": {"solute": "In"}, "method": {"name": "r²SCAN supercell, relaxed in a fixed cell and corrected for its strain", "program": "dft", "known_error": "In pure non-magnetic metals, plain r²SCAN missed 22 measured heats of solution by 0.13 eV on average and up to 0.5, 32 changes of volume by 0.6 Å³ and up to 3.8, with transition metals' the worst, and 18 bindings with a vacancy by 0.07 eV and up to 0.2, and all three heats at saturation were 0.3 to 0.7 eV too high; no compound was checked; no magnet was checked in this functional."}, "notes": ["One atom of In took the place of one of Ru or O in an antiferromagnetic supercell of 72 atoms that repeats every 9.3 Å, and the atoms were relaxed in the fixed cell. Each of two unlike sites was calculated.", "No site between the atoms was calculated. Each relaxation kept its starting symmetry, so a lower form with less would have been missed. Zero-point motion and the entropy of vibrations are left out.", "The remaining notes are on the crystal's structure and ground state.", "Without a U, r²SCAN can turn an insulating oxide or halide with moments into a metal.", "r²SCAN can give a metal moments that are too large, or that the real one lacks, and can choose the wrong order."], "caution": "Some of these results are doubtful; see the notes after them.", "values": {"replaces": "Ru", "heat_of_solution_from_its_element_eV": -1.97, "chemical_potential_of_the_replaced_atom_for_that_heat_from_its_element_eV": -1.38, "heat_of_solution_at_saturation_eV": 1.01, "change_of_volume_Å3_per_solute_atom": 7.2}, "structure": {"cell": {"a": 4.497, "c": 3.111}, "sites": [["Ru", "2a", 0, 0, 0], ["O", "4f", 0.3045, 0.3045, 0]], "relaxed_in": "r²SCAN", "starting_structure": "a measured one from the Crystallography Open Database"}, "ground_state": {"method": "r²SCAN", "program": "dft", "energy_above_hull_meV_per_atom": 0, "magnetic_order": "antiferromagnetic"}, "notes_on_the_results": {"notes": ["Its heat of solution on Ru is −1.97 eV, counted from tetragonal In (space group I4/mmm), so dissolving it gives off heat. That is for the growth of the host that favours the solute most, with a chemical potential, counted from the element at 0 K, of −1.38 eV for Ru, in equilibrium with O₂ gas at 1000 K and 1 bar. It would be 2.69 eV on O, in the growth that favours each. At saturation the heat on Ru is 1.01 eV, with chemical potentials, counted from the elements at 0 K, of −2.98 eV for In and −1.38 eV for Ru, in equilibrium with O₂ gas at 1000 K and 1 bar and solid In₂O₃ from the Materials Project. The higher that is, the less dissolves.", "Relaxing moves the nearest atoms: 6 O by 0.14 Å outwards on average. By the cell's stress and the host's bulk modulus, each atom of In would swell the crystal by 7.2 Å³, or 69% of a mean atom's volume. For the fixed cell's strain, 0.04 eV has been taken off its energy there. For so large a misfit, larger cells changed the heats by up to 0.2 eV in our tests. The In has next to no moment.", "The remaining notes are on the crystal's structure and ground state.", "The ground state leaves out spin–orbit coupling, which is strong on Ru, and can change or remove the moments, and with them the order and any gap."]}, "run_times": {"this_property": ["Choice of a supercell: 2 s on 16 vCPUs (AMD EPYC).", "r²SCAN single point, 4 runs (spin-polarised): from 39 s (6 atoms, 2,520 k-points) to 5.8 min (72 atoms, 210 k-points) on 16 vCPUs, summing to 8.3 min.", "r²SCAN single point (72 atoms, 210 k-points, spin-polarised): 7.6 min on 32 vCPUs (AMD EPYC).", "r²SCAN relaxation in a fixed cell, 4 runs (72 atoms, 3×3×3 k-mesh, spin-polarised): from 85 s (5 steps) to 5.3 min (10 steps) on 16 vCPUs (AMD EPYC), summing to 11 min.", "Together these used 9.3 vCPU-hours.", "Its runs, timed or not, include those on the perfect crystal, but not any shared ones behind its elements' energies and its competing phases."]}}